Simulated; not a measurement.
{"series": "A free film of monoclinic (P2₁/c) Hf0.5Zr0.5O2 with (-111) faces, 6 layers of cations thick, at its crystal's own lattice, with both faces ended alike, doped with 1 × (1 Ge for Hf) in the cell", "what_changes": "the ending", "about": "These values are gathered from the members' own records, and the series may have further members that aren't given here. A pair of members is compared in the methods that have both. The methods disagree on it if two put it in opposite orders, each by more than any stated margin, and it's otherwise too close to tell if one is within that margin. Signs are counted likewise. A percentage is null where the mean size is within the margin. Agreement between methods doesn't show that they're right.", "quantities": [{"quantity": "the segregation energy from the middle to the top layer, in eV for each atom of the first-named dopant", "methods_and_checks": ["Single points, in VASP unless another code is named, on r²SCAN+rVV10 structures that the learned potential PET-MAD searched, at 0 K with static nuclei. One-shot HSE06 is HSE06's energy and levels on r²SCAN+rVV10's orbitals, without self-consistency. Each member is in the lowest form that was found to keep its phase and its dopants' depth, and their sites in those needn't be alike. r²SCAN+rVV10's segregation energies, against 4 estimated from annealed surfaces (Y in ZrO2 and Al2O3, Ca in MgO and Mg in Al2O3): 143% off on average (our mark is 50%), and 3 are too large in size; 4 of 4 have the right sign. This missed our marks. Their trends across dopants, and the solution energies, are unchecked. A search with twice the effort, from another seed, found a lower form, by over 0.05 eV a cell, in 3 of 35 of the dopants' depths that keep their phase. The largest gain was 1.05 eV a cell, or 70% of their mean solution energy."], "members": [{"member": "bare", "r²SCAN+rVV10": -0.724, "r²SCAN": -0.603, "PBEsol": -0.546, "LDA": -0.544, "one-shot HSE06": -0.481}, {"member": "2 × (H2O taken up) on each face", "note": "Its record lists doubts.", "r²SCAN+rVV10": -0.666, "r²SCAN": -0.658, "PBEsol": -0.544, "LDA": -0.645, "one-shot HSE06": -0.674}], "agreement": {"margin": 0.03, "all methods": {"on_each_member's_sign": {"agree": 2, "disagree": 0}, "on_each_pair's_order": {"agree": 0, "disagree": 1}}, "r²SCAN against r²SCAN+rVV10": {"on_each_member's_sign": {"agree": 2, "disagree": 0}, "on_each_pair's_order": {"agree": 0, "disagree": 1}, "mean_difference": 0.0645, "mean_absolute_difference_as_percent_of_the_mean_size": 9.3, "mean_absolute_difference_in_changes_between_members_as_percent_of_their_mean_size": 194.8}, "PBEsol against r²SCAN+rVV10": {"on_each_member's_sign": {"agree": 2, "disagree": 0}, "on_each_pair's_order": {"agree": 0, "disagree": 0, "too_close_to_tell": 1}, "mean_difference": 0.15, "mean_absolute_difference_as_percent_of_the_mean_size": 21.6, "mean_absolute_difference_in_changes_between_members_as_percent_of_their_mean_size": 96.6}, "LDA against r²SCAN+rVV10": {"on_each_member's_sign": {"agree": 2, "disagree": 0}, "on_each_pair's_order": {"agree": 0, "disagree": 1}, "mean_difference": 0.1, "mean_absolute_difference_as_percent_of_the_mean_size": 14.5, "mean_absolute_difference_in_changes_between_members_as_percent_of_their_mean_size": 274.1}, "one-shot HSE06 against r²SCAN+rVV10": {"on_each_member's_sign": {"agree": 2, "disagree": 0}, "on_each_pair's_order": {"agree": 0, "disagree": 1}, "mean_difference": 0.117, "mean_absolute_difference_as_percent_of_the_mean_size": 18.1, "mean_absolute_difference_in_changes_between_members_as_percent_of_their_mean_size": 432.8}}}, {"quantity": "the segregation energy from the middle to the second layer, in eV for each atom of the first-named dopant", "methods_and_checks": ["Single points, in VASP unless another code is named, on r²SCAN+rVV10 structures that the learned potential PET-MAD searched, at 0 K with static nuclei. One-shot HSE06 is HSE06's energy and levels on r²SCAN+rVV10's orbitals, without self-consistency. Each member is in the lowest form that was found to keep its phase and its dopants' depth, and their sites in those needn't be alike. r²SCAN+rVV10's segregation energies, against 4 estimated from annealed surfaces (Y in ZrO2 and Al2O3, Ca in MgO and Mg in Al2O3): 143% off on average (our mark is 50%), and 3 are too large in size; 4 of 4 have the right sign. This missed our marks. Their trends across dopants, and the solution energies, are unchecked. A search with twice the effort, from another seed, found a lower form, by over 0.05 eV a cell, in 3 of 35 of the dopants' depths that keep their phase. The largest gain was 1.05 eV a cell, or 70% of their mean solution energy."], "members": [{"member": "bare", "r²SCAN+rVV10": -0.042, "r²SCAN": -0.032, "PBEsol": -0.032, "LDA": -0.043, "one-shot HSE06": -0.031}, {"member": "2 × (H2O taken up) on each face", "note": "Its record lists doubts.", "r²SCAN+rVV10": -0.138, "r²SCAN": -0.132, "PBEsol": -0.124, "LDA": -0.124, "one-shot HSE06": -0.121}], "agreement": {"margin": 0.03, "all methods": {"on_each_member's_sign": {"agree": 2, "disagree": 0}, "on_each_pair's_order": {"agree": 1, "disagree": 0}}, "r²SCAN against r²SCAN+rVV10": {"on_each_member's_sign": {"agree": 2, "disagree": 0}, "on_each_pair's_order": {"agree": 1, "disagree": 0}, "mean_difference": 0.008, "mean_absolute_difference_as_percent_of_the_mean_size": 8.9, "mean_absolute_difference_in_changes_between_members_as_percent_of_their_mean_size": 4.2}, "PBEsol against r²SCAN+rVV10": {"on_each_member's_sign": {"agree": 2, "disagree": 0}, "on_each_pair's_order": {"agree": 1, "disagree": 0}, "mean_difference": 0.012, "mean_absolute_difference_as_percent_of_the_mean_size": 13.3, "mean_absolute_difference_in_changes_between_members_as_percent_of_their_mean_size": 4.2}, "LDA against r²SCAN+rVV10": {"on_each_member's_sign": {"agree": 2, "disagree": 0}, "on_each_pair's_order": {"agree": 1, "disagree": 0}, "mean_difference": 0.0065, "mean_absolute_difference_as_percent_of_the_mean_size": 8.3, "mean_absolute_difference_in_changes_between_members_as_percent_of_their_mean_size": 15.6}, "one-shot HSE06 against r²SCAN+rVV10": {"on_each_member's_sign": {"agree": 2, "disagree": 0}, "on_each_pair's_order": {"agree": 1, "disagree": 0}, "mean_difference": 0.014, "mean_absolute_difference_as_percent_of_the_mean_size": 15.6, "mean_absolute_difference_in_changes_between_members_as_percent_of_their_mean_size": 6.3}}}, {"quantity": "the segregation energy from the second to the top layer, in eV for each atom of the first-named dopant", "methods_and_checks": ["Single points, in VASP unless another code is named, on r²SCAN+rVV10 structures that the learned potential PET-MAD searched, at 0 K with static nuclei. One-shot HSE06 is HSE06's energy and levels on r²SCAN+rVV10's orbitals, without self-consistency. Each member is in the lowest form that was found to keep its phase and its dopants' depth, and their sites in those needn't be alike. r²SCAN+rVV10's segregation energies, against 4 estimated from annealed surfaces (Y in ZrO2 and Al2O3, Ca in MgO and Mg in Al2O3): 143% off on average (our mark is 50%), and 3 are too large in size; 4 of 4 have the right sign. This missed our marks. Their trends across dopants, and the solution energies, are unchecked. A search with twice the effort, from another seed, found a lower form, by over 0.05 eV a cell, in 3 of 35 of the dopants' depths that keep their phase. The largest gain was 1.05 eV a cell, or 70% of their mean solution energy."], "members": [{"member": "bare", "r²SCAN+rVV10": -0.682, "r²SCAN": -0.571, "PBEsol": -0.514, "LDA": -0.501, "one-shot HSE06": -0.451}, {"member": "2 × (H2O taken up) on each face", "note": "Its record lists doubts.", "r²SCAN+rVV10": -0.529, "r²SCAN": -0.525, "PBEsol": -0.42, "LDA": -0.521, "one-shot HSE06": -0.553}], "agreement": {"margin": 0.03, "all methods": {"on_each_member's_sign": {"agree": 2, "disagree": 0}, "on_each_pair's_order": {"agree": 0, "disagree": 1}}, "r²SCAN against r²SCAN+rVV10": {"on_each_member's_sign": {"agree": 2, "disagree": 0}, "on_each_pair's_order": {"agree": 1, "disagree": 0}, "mean_difference": 0.0575, "mean_absolute_difference_as_percent_of_the_mean_size": 9.5, "mean_absolute_difference_in_changes_between_members_as_percent_of_their_mean_size": 69.9}, "PBEsol against r²SCAN+rVV10": {"on_each_member's_sign": {"agree": 2, "disagree": 0}, "on_each_pair's_order": {"agree": 1, "disagree": 0}, "mean_difference": 0.139, "mean_absolute_difference_as_percent_of_the_mean_size": 22.9, "mean_absolute_difference_in_changes_between_members_as_percent_of_their_mean_size": 38.6}, "LDA against r²SCAN+rVV10": {"on_each_member's_sign": {"agree": 2, "disagree": 0}, "on_each_pair's_order": {"agree": 0, "disagree": 0, "too_close_to_tell": 1}, "mean_difference": 0.0945, "mean_absolute_difference_as_percent_of_the_mean_size": 15.6, "mean_absolute_difference_in_changes_between_members_as_percent_of_their_mean_size": 113.1}, "one-shot HSE06 against r²SCAN+rVV10": {"on_each_member's_sign": {"agree": 2, "disagree": 0}, "on_each_pair's_order": {"agree": 0, "disagree": 1}, "mean_difference": 0.104, "mean_absolute_difference_as_percent_of_the_mean_size": 21.1, "mean_absolute_difference_in_changes_between_members_as_percent_of_their_mean_size": 166.7}}}, {"quantity": "the solution energy in the middle, against the dopants' and the host's own compounds, in eV for each atom of the first-named dopant", "methods_and_checks": ["Single points, in VASP unless another code is named, on r²SCAN+rVV10 structures that the learned potential PET-MAD searched, at 0 K with static nuclei. One-shot HSE06 is HSE06's energy and levels on r²SCAN+rVV10's orbitals, without self-consistency. Each member is in the lowest form that was found to keep its phase and its dopants' depth, and their sites in those needn't be alike. r²SCAN+rVV10's segregation energies, against 4 estimated from annealed surfaces (Y in ZrO2 and Al2O3, Ca in MgO and Mg in Al2O3): 143% off on average (our mark is 50%), and 3 are too large in size; 4 of 4 have the right sign. This missed our marks. Their trends across dopants, and the solution energies, are unchecked. A search with twice the effort, from another seed, found a lower form, by over 0.05 eV a cell, in 3 of 35 of the dopants' depths that keep their phase. The largest gain was 1.05 eV a cell, or 70% of their mean solution energy."], "members": [{"member": "bare", "r²SCAN+rVV10": 1.172, "r²SCAN": 1.136, "PBEsol": 1.026, "LDA": 1.083, "one-shot HSE06": 1.132}, {"member": "2 × (H2O taken up) on each face", "note": "Its record lists doubts.", "r²SCAN+rVV10": 1.15, "r²SCAN": 1.124, "PBEsol": 1.008, "LDA": 1.061, "one-shot HSE06": 1.137}], "agreement": {"margin": 0.03, "all methods": {"on_each_member's_sign": {"agree": 2, "disagree": 0}, "on_each_pair's_order": {"agree": 0, "disagree": 0, "too_close_to_tell": 1}}, "r²SCAN against r²SCAN+rVV10": {"on_each_member's_sign": {"agree": 2, "disagree": 0}, "on_each_pair's_order": {"agree": 0, "disagree": 0, "too_close_to_tell": 1}, "mean_difference": -0.031, "mean_absolute_difference_as_percent_of_the_mean_size": 2.7, "mean_absolute_difference_in_changes_between_members_as_percent_of_their_mean_size": null}, "PBEsol against r²SCAN+rVV10": {"on_each_member's_sign": {"agree": 2, "disagree": 0}, "on_each_pair's_order": {"agree": 0, "disagree": 0, "too_close_to_tell": 1}, "mean_difference": -0.144, "mean_absolute_difference_as_percent_of_the_mean_size": 12.4, "mean_absolute_difference_in_changes_between_members_as_percent_of_their_mean_size": null}, "LDA against r²SCAN+rVV10": {"on_each_member's_sign": {"agree": 2, "disagree": 0}, "on_each_pair's_order": {"agree": 0, "disagree": 0, "too_close_to_tell": 1}, "mean_difference": -0.089, "mean_absolute_difference_as_percent_of_the_mean_size": 7.7, "mean_absolute_difference_in_changes_between_members_as_percent_of_their_mean_size": null}, "one-shot HSE06 against r²SCAN+rVV10": {"on_each_member's_sign": {"agree": 2, "disagree": 0}, "on_each_pair's_order": {"agree": 0, "disagree": 0, "too_close_to_tell": 1}, "mean_difference": -0.0265, "mean_absolute_difference_as_percent_of_the_mean_size": 2.3, "mean_absolute_difference_in_changes_between_members_as_percent_of_their_mean_size": null}}}, {"quantity": "the solution energy in the top layer, against the dopants' and the host's own compounds, in eV for each atom of the first-named dopant", "methods_and_checks": ["Single points, in VASP unless another code is named, on r²SCAN+rVV10 structures that the learned potential PET-MAD searched, at 0 K with static nuclei. One-shot HSE06 is HSE06's energy and levels on r²SCAN+rVV10's orbitals, without self-consistency. Each member is in the lowest form that was found to keep its phase and its dopants' depth, and their sites in those needn't be alike. r²SCAN+rVV10's segregation energies, against 4 estimated from annealed surfaces (Y in ZrO2 and Al2O3, Ca in MgO and Mg in Al2O3): 143% off on average (our mark is 50%), and 3 are too large in size; 4 of 4 have the right sign. This missed our marks. Their trends across dopants, and the solution energies, are unchecked. A search with twice the effort, from another seed, found a lower form, by over 0.05 eV a cell, in 3 of 35 of the dopants' depths that keep their phase. The largest gain was 1.05 eV a cell, or 70% of their mean solution energy."], "members": [{"member": "bare", "r²SCAN+rVV10": 0.448, "r²SCAN": 0.532, "PBEsol": 0.48, "LDA": 0.539, "one-shot HSE06": 0.651}, {"member": "2 × (H2O taken up) on each face", "note": "Its record lists doubts.", "r²SCAN+rVV10": 0.483, "r²SCAN": 0.466, "PBEsol": 0.463, "LDA": 0.416, "one-shot HSE06": 0.463}], "agreement": {"margin": 0.03, "all methods": {"on_each_member's_sign": {"agree": 2, "disagree": 0}, "on_each_pair's_order": {"agree": 0, "disagree": 1}}, "r²SCAN against r²SCAN+rVV10": {"on_each_member's_sign": {"agree": 2, "disagree": 0}, "on_each_pair's_order": {"agree": 0, "disagree": 1}, "mean_difference": 0.0335, "mean_absolute_difference_as_percent_of_the_mean_size": 10.8, "mean_absolute_difference_in_changes_between_members_as_percent_of_their_mean_size": 288.6}, "PBEsol against r²SCAN+rVV10": {"on_each_member's_sign": {"agree": 2, "disagree": 0}, "on_each_pair's_order": {"agree": 0, "disagree": 0, "too_close_to_tell": 1}, "mean_difference": 0.006, "mean_absolute_difference_as_percent_of_the_mean_size": 5.6, "mean_absolute_difference_in_changes_between_members_as_percent_of_their_mean_size": 148.6}, "LDA against r²SCAN+rVV10": {"on_each_member's_sign": {"agree": 2, "disagree": 0}, "on_each_pair's_order": {"agree": 0, "disagree": 1}, "mean_difference": 0.012, "mean_absolute_difference_as_percent_of_the_mean_size": 17.0, "mean_absolute_difference_in_changes_between_members_as_percent_of_their_mean_size": 451.4}, "one-shot HSE06 against r²SCAN+rVV10": {"on_each_member's_sign": {"agree": 2, "disagree": 0}, "on_each_pair's_order": {"agree": 0, "disagree": 1}, "mean_difference": 0.0915, "mean_absolute_difference_as_percent_of_the_mean_size": 24.0, "mean_absolute_difference_in_changes_between_members_as_percent_of_their_mean_size": 637.1}}}, {"quantity": "the change in the top's vacuum level over the bottom's, with the dopants in the top layer, in eV", "methods_and_checks": [{"for": ["bare"], "about": "Single points, in VASP unless another code is named, on r²SCAN+rVV10 structures that the learned potential PET-MAD searched, at 0 K with static nuclei. One-shot HSE06 is HSE06's energy and levels on r²SCAN+rVV10's orbitals, without self-consistency. Each member is in the lowest form that was found to keep its phase and its dopants' depth, and their sites in those needn't be alike. It hasn't been checked against measurements. A search with twice the effort, from another seed, found a lower form, by over 0.05 eV a cell, in 3 of 35 of the dopants' depths that keep their phase. The largest gain was 1.05 eV a cell, or 70% of their mean solution energy. A doped film often has several nearly tied forms, and which is lowest can change the vacuum's step by 1 eV, or as much as its whole size."}, {"for": ["2 × (H2O taken up) on each face"], "about": "Single points, in VASP unless another code is named, on r²SCAN+rVV10 structures that the learned potential PET-MAD searched, at 0 K with static nuclei. One-shot HSE06 is HSE06's energy and levels on r²SCAN+rVV10's orbitals, without self-consistency. Each member is in the lowest form that was found to keep its phase and its dopants' depth, and their sites in those needn't be alike. It hasn't been checked against measurements. A search with twice the effort, from another seed, found a lower form, by over 0.05 eV a cell, in 3 of 35 of the dopants' depths that keep their phase. The largest gain was 1.05 eV a cell, or 70% of their mean solution energy. With hydrogen on the faces, the levels depend on which of several nearly tied arrangements is lowest. In 33 of our first 94 watered films with several forms, those within 0.1 eV of each other differed by over 0.5 eV in the vacuum's step, and by up to 1.9 eV, or 30% of an ionisation energy. A doped film often has several nearly tied forms, and which is lowest can change the vacuum's step by 1 eV, or as much as its whole size."}], "members": [{"member": "bare", "r²SCAN+rVV10": -0.2, "r²SCAN": -0.2, "PBEsol": -0.17, "LDA": -0.18}, {"member": "2 × (H2O taken up) on each face", "note": "Its record lists doubts.", "r²SCAN+rVV10": -0.43, "r²SCAN": -0.43, "PBEsol": -0.45, "LDA": -0.48}], "agreement": {"margin": 0.05, "all methods": {"on_each_member's_sign": {"agree": 2, "disagree": 0}, "on_each_pair's_order": {"agree": 1, "disagree": 0}}, "r²SCAN against r²SCAN+rVV10": {"on_each_member's_sign": {"agree": 2, "disagree": 0}, "on_each_pair's_order": {"agree": 1, "disagree": 0}, "mean_difference": 0.0, "mean_absolute_difference_as_percent_of_the_mean_size": 0.0, "mean_absolute_difference_in_changes_between_members_as_percent_of_their_mean_size": 0.0}, "PBEsol against r²SCAN+rVV10": {"on_each_member's_sign": {"agree": 2, "disagree": 0}, "on_each_pair's_order": {"agree": 1, "disagree": 0}, "mean_difference": 0.005, "mean_absolute_difference_as_percent_of_the_mean_size": 7.9, "mean_absolute_difference_in_changes_between_members_as_percent_of_their_mean_size": 21.7}, "LDA against r²SCAN+rVV10": {"on_each_member's_sign": {"agree": 2, "disagree": 0}, "on_each_pair's_order": {"agree": 1, "disagree": 0}, "mean_difference": -0.015, "mean_absolute_difference_as_percent_of_the_mean_size": 11.1, "mean_absolute_difference_in_changes_between_members_as_percent_of_their_mean_size": 30.4}}}]}